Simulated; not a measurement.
{"formula": "Ag3BiF6", "space_group": "P2_1/c", "property": "band gap under pressure", "method": {"name": "r²SCAN, from cells of slightly less and more volume with the shape and atoms relaxed, at 0 K", "program": "dft", "known_error": "In our tests of r²SCAN on nine mostly stiff crystals without moments, the gap's dE/d ln V was on average 1.0 eV from the measured one and its dE/dP 7 meV per GPa, though a soft crystal's error per GPa can be many times that."}, "notes": ["The slopes leave out spin–orbit coupling, which can change them.", "The remaining notes are on the crystal's structure and ground state.", "r²SCAN puts Cu's and Ag's filled d levels too high, so such a compound's gap is typically 1 to 2 eV too narrow, and can close.", "With spin–orbit coupling a gap in r²SCAN is usually too narrow, so it needn't be nearer the real one than the gap without."], "caution": "Some of these results are doubtful; see the notes after them.", "values": {"gap_slope_with_pressure_meV_per_GPa": 13.4, "gap_slope_with_log_volume_eV": -0.5, "least_direct_gap_slope_with_log_volume_eV": null, "hydrostatic_bulk_modulus_GPa": 37.4}, "structure": {"cell": {"a": 5.985, "b": 6.284, "c": 9.808, "beta": 120.28}, "sites": [["Ag", "2a", 0, 0, 0], ["Ag", "4e", 0.1993, 0.076, 0.7382], ["Bi", "2d", 0.5, 0, 0.5], ["F", "4e", 0.1308, 0.1731, 0.4415], ["F", "4e", 0.2355, 0.7141, 0.4044], ["F", "4e", 0.4152, 0.0912, 0.2545]], "relaxed_in": "r²SCAN", "starting_structure": "a calculated one from the Alexandria database"}, "ground_state": {"method": "r²SCAN", "program": "dft", "energy_above_hull_meV_per_atom": 55, "band_gap_eV": 2.63, "band_gap_with_spin_orbit_eV": 2.49, "magnetic_order": "none"}, "notes_on_the_results": {"notes": ["With 2% less and more volume (steps of 0.02 in ln V), and the shape and atoms relaxed, the pressure changes by +0.78 and −0.72 GPa, which is a bulk modulus of 37.4 GPa. Each 1% of volume changes a by 0.42%, b by −0.27% and c by 1.20%, and the angles too.", "The r²SCAN gap changes by +14 meV when squeezed and by −6 meV when stretched, so dE/d ln V is −0.50 eV and dE/dP is 13.4 meV per GPa. The two sides differ, so that slope is rough.", "The least direct gap changes by −4 meV when squeezed and by −6 meV when stretched. Those make no single slope. The squeezed side alone gives a dE/d ln V of 0.21 eV and the stretched side −0.28, and neither counts as a result.", "A slope of under 1 eV in the volume is within the method's error, so even its sign is unsure."]}, "run_times": {"this_property": ["r²SCAN relaxation in a fixed cell, 9 runs (20 atoms, 120 k-points): from 16 s to 28 s (both of those: 3 steps) on 16 vCPUs, summing to 3.3 min.", "r²SCAN single point with band energies, 3 runs (20 atoms, 36 k-points, bands at 52 k-points): 7 to 10 s each on 16 vCPUs (AMD EPYC), summing to 26 s.", "Together these used 59 vCPU-minutes."]}}